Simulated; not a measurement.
{"formula": "K2UBr5", "space_group": "Pnma", "property": "electric field gradients and quadrupole couplings", "method": {"name": "r²SCAN+U (U = 1 eV on uranium)", "program": "dft", "known_error": "In our tests on 74 crystals, none a known magnet or with a U, 83 quadrupole couplings lay typically 10% from the measured ones, but small ones can be far off, and in four salts with nearly degenerate d orbitals Fe's Mössbauer splittings were mostly 1.6 to 3 times too large."}, "notes": ["The gradients are for atoms at rest. Vzz is the tensor's principal value of largest size. A coupling is the size of eQVzz/h, for the isotope's tabulated quadrupole moment Q (Stone, IAEA, INDC(NDS)-0833, 2021). A site's number counts its element's sites in the structure's order.", "Spin–orbit coupling is left out, which can move the gradients at and beside U. In our tests it moved some heavy elements' by next to nothing, and Bi's in Bi₂Se₃ by over half.", "The gradients are those of the magnetic state, whose order, uneven filling of the orbitals or slight distortion can give a site a gradient or an asymmetry that the structure's symmetry forbids. Where it makes a site's atoms differ, the largest is given. An NQR line leaves out the hyperfine field of that order, which would split it.", "The remaining notes are on the crystal's structure and ground state.", "The ground state's moments on uranium are the spins alone, without the orbital moments that spin–orbit coupling brings. The real moments on uranium, and their order, may be quite different, or they may vanish.", "In our tests on UO₂, CeO₂ and CeF₃, the gap in r²SCAN+U was about 1 to 3 eV too narrow (against the measured gaps in Chen and Kaltsoyannis, J. Phys. Chem. C 126, 11426, 2022; Lukens et al., Chemical Science, 2023; and Itoh et al., Journal of Luminescence, 2009).", "With spin–orbit coupling a gap in r²SCAN+U is usually too narrow, so it needn't be nearer the real one than the gap without.", "r²SCAN+U can choose the wrong magnetic order, or give one to a crystal that really has none."], "caution": "Some of these results are doubtful; see the notes after them.", "values": {"sites": {"K": {"Vzz_1e21_V_per_m2": 0.72, "asymmetry": 0.87, "isotope": "39K", "quadrupole_coupling_size_MHz": 1.05, "highest_NQR_line_MHz": 0.587}, "U": {"Vzz_1e21_V_per_m2": null}, "Br1": {"Vzz_1e21_V_per_m2": 8.22, "asymmetry": 0.05, "Vzz_axis": "along c (towards a neighbouring U)", "isotope": "79Br", "quadrupole_coupling_size_MHz": 61.4, "highest_NQR_line_MHz": 30.7}, "Br2": {"Vzz_1e21_V_per_m2": 6.59, "asymmetry": 0.03, "Vzz_axis": "towards a neighbouring U", "isotope": "79Br", "quadrupole_coupling_size_MHz": 49.2, "highest_NQR_line_MHz": 24.6}, "Br3": {"Vzz_1e21_V_per_m2": 6.82, "asymmetry": 0.92, "Vzz_axis": "towards a neighbouring U", "isotope": "79Br", "quadrupole_coupling_size_MHz": 50.9, "highest_NQR_line_MHz": 28.8}, "Br4": {"Vzz_1e21_V_per_m2": -7.53, "asymmetry": 0.78, "Vzz_axis": "at 86° to its shortest bond (to U)", "isotope": "79Br", "quadrupole_coupling_size_MHz": 56.2, "highest_NQR_line_MHz": 30.8}}}, "structure": {"cell": {"a": 13.426, "b": 9.245, "c": 8.486}, "sites": [["K", "8d", 0.1715, 0.0042, 0.0525], ["U", "4c", 0.0044, 0.25, 0.5749], ["Br", "4c", 0.006, 0.25, 0.9315], ["Br", "4c", 0.182, 0.25, 0.3681], ["Br", "4c", 0.2908, 0.25, 0.8333], ["Br", "8d", 0.0802, 0.5441, 0.6685]], "relaxed_in": "r²SCAN+U (U = 1 eV on uranium)", "starting_structure": "a calculated one from the Materials Project"}, "ground_state": {"method": "r²SCAN+U", "program": "dft", "energy_above_hull_meV_per_atom": 0, "magnetic_order": "ferromagnetic", "kind_of_order_is_decided_in_this_method": false}, "notes_on_the_results": {"notes": ["In 10²¹ V/m², Vzz comes out as −9.28 (asymmetry 0.73) at U. That isn't given as a value, since the f shell may be partly filled, and this calculation can't be relied on for which of its orbitals are filled.", "By Löwdin's projections, Br1's p orbital along the axis of Vzz holds 1.79 electrons, and the two across it 1.91 each on average; Br3's p orbital along the axis of Vzz holds 1.79 electrons, and the two across it 1.90 each on average; Br4's p orbital along the axis of Vzz holds 1.87 electrons, and the two across it 1.78 each on average. These counts move charge from anions to cations, so they compare only between sites with like neighbours, and to about 0.03 electron. In our tests an imbalance of under 0.2 electron followed the gradient poorly.", "Where the asymmetry is near 1, Vzz's sign and axis say little.", "The remaining notes are on the crystal's structure and ground state.", "The magnetic order is undecided, since the lowest states are too close to rank with confidence.", "The electrons with a U may settle in several states, and this is the lowest that a search found in this cell.", "The ground state's band edges weren't searched for again with spin–orbit coupling, so its gap with that may be too wide."]}, "run_times": {"this_property": ["r²SCAN+U single point with electric field gradients (32 atoms, 54 k-points, spin-polarised): 2.2 min on 16 vCPUs (AMD EPYC).", "r²SCAN+U single point (32 atoms, 54 k-points, spin-polarised): 2.2 min on 16 vCPUs (AMD EPYC).", "Together these used 71 vCPU-minutes."]}}